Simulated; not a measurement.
{"formula": "ZnTeO3", "space_group": "Pbca", "property": "electronic permittivity and Born charges", "method": {"name": "HSE06 perturbation theory, with the ions held, on the structure from r²SCAN", "program": "dft", "known_error": "In our tests of HSE06 on 19 crystals without moments, the electronic permittivity was typically 2% from the measured one, and at worst 35% too low."}, "notes": ["Those differ slightly, which adds to the error of any difference between the runs, and can by itself fail a check.", "The indices and the reflectance, at normal incidence, hold well below the gap and above the vibrations, and the polarisability is by Clausius and Mossotti's relation. A single permittivity is a mean over directions, and the single index and the reflectance follow from the mean electronic permittivity. The principal indices are listed lowest first, and the birefringence is their spread.", "Tensors have x along a and y in the plane of a and b, and a Born tensor is that of the atom at its site's listed position, with a row for each direction of the field. An element's sites are numbered in the structure's order.", "The structure's stability wasn't tested in HSE06.", "The values leave out spin–orbit coupling.", "The remaining notes are on the crystal's structure and ground state.", "The gap in r²SCAN is typically 20 to 30% too narrow, by our tests."], "caution": "Some of these results are doubtful; see the notes after them.", "structure": {"cell": {"a": 6.343, "b": 12.316, "c": 7.375}, "sites": [["Zn", "8c", 0.1208, 0.09, 0.1099], ["Te", "8c", 0.0903, 0.1433, 0.5619], ["O", "8c", 0.0297, 0.5899, 0.1567], ["O", "8c", 0.1561, 0.5649, 0.5364], ["O", "8c", 0.1954, 0.2245, 0.9734]], "relaxed_in": "r²SCAN", "starting_structure": "a measured one from the Crystallography Open Database"}, "values": {"electronic_permittivity": 3.76, "refractive_index": 1.94, "principal_refractive_indices": [1.828, 1.976, 2.007], "birefringence": 0.18, "reflectance_below_the_gap": 0.102, "electronic_polarisability_Å3_per_formula_unit": 8.24, "electronic_permittivity_tensor": [[3.91, 0, 0], [0, 4.03, 0], [0, 0, 3.34]], "born_charges_e": [{"site": "Zn", "mean": 2.42, "tensor": [[2.57, -0.04, 0.23], [0.01, 2.54, -0.12], [-0.24, -0.01, 2.17]]}, {"site": "Te", "mean": 3.4, "tensor": [[3.64, 0, 0.37], [-0.49, 4.06, 0.21], [0.48, 0.11, 2.49]]}, {"site": "O1", "mean": -1.92, "tensor": [[-1.79, 0.41, -0.54], [0.15, -1.72, 0.56], [0.05, 0.15, -2.25]]}, {"site": "O2", "mean": -1.98, "tensor": [[-2.62, -0.62, -0.48], [-0.86, -2.13, -0.09], [0.14, 0.31, -1.19]]}, {"site": "O3", "mean": -1.92, "tensor": [[-1.79, 0.59, 0.3], [0.77, -2.75, -0.47], [0.08, 0.07, -1.21]]}]}, "ground_state": {"method": "r²SCAN", "program": "dft", "energy_above_hull_meV_per_atom": 0, "magnetic_order": "none"}, "notes_on_the_results": {"notes": ["The field's k-mesh was a little too coarse. So HSE06's response is corrected by two thirds of the change that r²SCAN shows from that mesh to a converged one, since HSE06's electronic permittivity changed by about that share in our tests. Uncorrected, the mean electronic permittivity is 3.70.", "The remaining notes are on the crystal's structure and ground state.", "Learned potentials relaxed some other structures of this formula and put them higher, and DFT didn't calculate them, so one may still be lower."]}, "run_times": {"this_property": ["HSE06 single point (40 atoms, 4 k-points): 19 s on 16 vCPUs (AMD EPYC).", "HSE06 DFPT permittivity and Born charges with their ground state (40 atoms, 4 k-points): 18 min on 16 vCPUs (AMD EPYC).", "r²SCAN DFPT permittivity and Born charges with their ground state (40 atoms, 4 k-points): 2.4 min on 16 vCPUs (AMD EPYC).", "r²SCAN DFPT permittivity and Born charges with their ground state (40 atoms, 18 k-points, further k-points of its own for the field's response): 54 s on 16 vCPUs (AMD EPYC).", "Together these used 5.9 vCPU-hours."]}}